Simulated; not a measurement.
{"title": "Cd dissolved in hexagonal MoC", "series": ["Cd in conducting carbides, between the sites", "Cd in conducting carbides, on a metal's site", "Cd in conducting carbides, on a non-metal's site", "Guests in hexagonal MoC, between the sites", "Guests in hexagonal MoC, on the C site", "Guests in hexagonal MoC, on the Mo site"], "method": "Plane-wave PAW DFT in our DFT code, in a neutral periodic cell of the ideal crystal, of fixed size, at 0 K, with no zero-point energy or spin–orbit coupling. The learned potential PET-OMat-S 1.0 proposed starting structures, and gives none of the values. r²SCAN relaxed them with quicker settings: a 2×2×2 k-mesh, a smearing of 0.2 eV, coarser grids, larger cores for a host's late metals, and plane waves that fade out around 390 eV. r²SCAN's energies are single points at those structures, on a 6×6×6 mesh (interpolated from a coarser one) with that cutoff at 450 eV and a search for lower electronic and magnetic states, and are extrapolated from a smearing of 0.1 eV to none. PBEsol, RPBE and optB86b-vdW gave single points on the coarse mesh, with spin only where r²SCAN has moments and with those structures stretched to each one's own lattice, and take r²SCAN's correction for the mesh.", "definitions": "A solution energy is that of putting one guest atom in the crystal, and is positive where that costs energy. The guest comes from hexagonal close-packed Cd. A removed host atom goes to a reservoir at either of two limits. Each is where the host meets that pure element (body-centred cubic Mo; diamond) or, if that comes first, where the other element's vacancies cost nothing. Each method has its own limits, which are named as in r²SCAN. These are outer bounds, which ignore antisites, the host's other compounds and any that the guest would form. A relaxation volume is by how much the defect would swell the crystal at a fixed shape (which the bulk modulus also assumes), from the cell's pressure. The strain energy is roughly what that swelling would take off the solution energy, and hasn't been taken off. A route's highest saddle includes the making of any vacancy, and so is its activation energy in equilibrium, along its easiest direction. Routes and sites that aren't listed aren't compared, and may be lower.", "known_errors": "These solution energies haven't been checked against measurements. Interstitials' barriers in compounds haven't been checked against measurements. In compounds, activation energies were on average 51% off the measured ones, and 9 of 10 were too high. That misses our mark for the values. In tests, a final mesh 1.6 times as dense moved 9 solution energies by 0.03 eV on average (0.9% of their size, and 0.06 eV at most). Cells of twice the size moved 15 solution energies by 0.05 eV on average (1.4% of their size, and 0.19 eV at most). VASP in our DFT code's place moved 9 solution energies by 0.01 eV on average (0.3% of their size, and 0.03 eV at most).", "doubts": ["Some of these results are doubtful; see the notes after them."], "host": {"name": "hexagonal MoC", "structure": "WC type", "space_group": "P-6m2 (187)", "r²SCAN lattice constants, Å": [2.912, 2.912, 2.817], "r²SCAN bulk modulus, GPa": 365, "supercell": "128 sites, at least 11.27 Å from their images", "formation energy, eV per atom": {"r²SCAN": -0.21, "PBEsol": -0.23, "RPBE": -0.18, "optB86b-vdW": -0.23}, "r²SCAN mean Bader charges, e": {"Mo": 1.34, "C": -1.34}, "r²SCAN chemical potentials, in eV from the pure elements'": {"Mo-rich": {"Mo": 0.0, "C": -0.43}, "C-rich": {"Mo": -0.43, "C": 0.0}}}, "sites": {"on the Mo site": {"solution energy, eV": {"against pure Mo": {"r²SCAN": 5.4, "PBEsol": 5.39, "RPBE": 5.37, "optB86b-vdW": 5.34}, "Mo-rich": {"r²SCAN": 5.4, "PBEsol": 5.39, "RPBE": 5.37, "optB86b-vdW": 5.34}, "C-rich": {"r²SCAN": 4.97, "PBEsol": 4.94, "RPBE": 5.01, "optB86b-vdW": 4.89}}, "agreement": "r²SCAN, PBEsol, RPBE and optB86b-vdW put its value against pure Mo from 5.34 to 5.40 eV, a spread of 1% of r²SCAN's value.", "in r²SCAN": {"guest's nearest atoms' distances, Å": {"C": [2.36, 2.36, 2.36, 2.36, 2.36, 2.36], "Mo": [2.79, 2.79, 2.93, 2.93, 2.93, 2.93, 2.93, 2.93]}, "guest's Bader charge, e": 0.68, "guest's Bader volume, Å³": 12.7, "guest's moment, μB": 0.0, "relaxation volume, Å³": 4.6, "those distances in the perfect crystal, Å": {"C": [2.19, 2.19, 2.19, 2.19, 2.19, 2.19], "Mo": [2.82, 2.82]}, "guest's distance from the site, Å": 0.0, "largest move of a host atom, Å": 0.17, "strain energy of the fixed cell, eV": 0.02, "atoms around the guest (x y z from it, Å)": "C 0.00 1.83 -1.49; C 0.00 1.83 1.49; C -1.59 -0.92 1.49; C 1.59 -0.92 -1.49; C -1.59 -0.92 -1.49; C 1.59 -0.92 1.49; Mo 0.00 0.00 2.79; Mo 0.00 0.00 -2.79; Mo -1.45 2.54 0.00; Mo 1.46 2.54 0.00; Mo -2.93 -0.01 0.00; Mo 2.93 -0.01 0.00; Mo -1.47 -2.53 0.00; Mo 1.48 -2.53 0.00"}}, "on the C site": {"solution energy, eV": {"against pure C": {"r²SCAN": 9.75, "PBEsol": 9.53, "RPBE": 9.51, "optB86b-vdW": 9.41}, "Mo-rich": {"r²SCAN": 9.32, "PBEsol": 9.08, "RPBE": 9.14, "optB86b-vdW": 8.96}, "C-rich": {"r²SCAN": 9.75, "PBEsol": 9.53, "RPBE": 9.51, "optB86b-vdW": 9.41}}, "agreement": "r²SCAN, PBEsol, RPBE and optB86b-vdW put its value against pure C from 9.41 to 9.75 eV, a spread of 3% of r²SCAN's value.", "in r²SCAN": {"guest's nearest atoms' distances, Å": {"Mo": [2.41, 2.41, 2.41, 2.41, 2.41, 2.41], "C": [2.8, 2.8, 2.93, 2.93, 2.93, 2.93, 2.94, 2.94]}, "guest's Bader charge, e": -0.12, "guest's Bader volume, Å³": 13.3, "guest's moment, μB": 0.09, "relaxation volume, Å³": 17.0, "those distances in the perfect crystal, Å": {"Mo": [2.19, 2.19, 2.19, 2.19, 2.19, 2.19], "C": [2.82, 2.82]}, "guest's distance from the site, Å": 0.0, "largest move of a host atom, Å": 0.22, "strain energy of the fixed cell, eV": 0.25, "atoms around the guest (x y z from it, Å)": "Mo -1.61 0.93 -1.53; Mo -1.61 0.93 1.53; Mo 1.62 0.93 -1.53; Mo 1.62 0.93 1.53; Mo 0.01 -1.86 1.53; Mo 0.01 -1.86 -1.54; C 0.00 0.00 2.80; C 0.00 0.00 -2.80; C -2.93 0.02 0.00; C -1.44 -2.55 0.00; C -1.48 2.53 0.00; C 1.49 2.52 0.00; C 1.45 -2.55 0.00; C 2.94 0.02 0.00"}}, "added, as an interstitial": {"solution energy, eV": {"r²SCAN": 12.3, "PBEsol": 11.9, "RPBE": 12.02, "optB86b-vdW": 11.92}, "agreement": "r²SCAN, PBEsol, RPBE and optB86b-vdW put it from 11.90 to 12.30 eV, a spread of 3% of r²SCAN's value.", "in r²SCAN": {"form": "The guest is on a site of C, 0.2 Å from its centre. An atom of C (2.1 Å from the guest) lies off the sites, 1.55 Å from an atom of C.", "guest's nearest atoms' distances, Å": {"C": [2.07], "Mo": [2.34, 2.34, 2.47, 2.47, 2.47, 2.47]}, "guest's Bader charge, e": -0.02, "guest's Bader volume, Å³": 12.4, "guest's moment, μB": 0.0, "relaxation volume, Å³": 21.4, "atoms around the guest (x y z from it, Å)": "C 1.79 -1.04 0.00; Mo -1.51 0.87 1.56; Mo -1.51 0.87 -1.56; Mo 1.75 0.82 -1.54; Mo 1.75 0.82 1.54; Mo 0.17 -1.92 1.54; Mo 0.17 -1.92 -1.54; C -1.35 2.46 0.00; C -2.81 -0.06 0.00; C 0.15 -0.09 2.83; C 0.15 -0.09 -2.83; C -1.27 -2.63 0.00; C 1.64 2.42 0.00; C 3.08 -0.16 0.00; C 1.68 -2.59 0.00", "strain energy of the fixed cell, eV": 0.39}}}, "compared": {"Mo-rich": {"lowest of these sites": {"r²SCAN": "Mo site", "PBEsol": "Mo site", "RPBE": "Mo site", "optB86b-vdW": "Mo site"}, "each route's highest saddle over the guest on its lowest site, eV": {"as an interstitial": {"r²SCAN": 8.67, "PBEsol": 8.37, "RPBE": 8.35, "optB86b-vdW": 8.35}, "by Mo vacancies": {"r²SCAN": 8.74, "PBEsol": 9.13, "RPBE": 8.27, "optB86b-vdW": 8.86}, "by C vacancies": {"r²SCAN": 7.55, "PBEsol": 7.27, "RPBE": 7.05, "optB86b-vdW": 7.18}}, "lowest of these routes": {"r²SCAN": "by C vacancies", "PBEsol": "by C vacancies", "RPBE": "by C vacancies", "optB86b-vdW": "by C vacancies"}}, "C-rich": {"lowest of these sites": {"r²SCAN": "Mo site", "PBEsol": "Mo site", "RPBE": "Mo site", "optB86b-vdW": "Mo site"}, "each route's highest saddle over the guest on its lowest site, eV": {"as an interstitial": {"r²SCAN": 9.1, "PBEsol": 8.82, "RPBE": 8.72, "optB86b-vdW": 8.8}, "by Mo vacancies": {"r²SCAN": 8.31, "PBEsol": 8.67, "RPBE": 7.91, "optB86b-vdW": 8.41}, "by C vacancies": {"r²SCAN": 8.84, "PBEsol": 8.62, "RPBE": 8.15, "optB86b-vdW": 8.53}}, "lowest of these routes": {"r²SCAN": "by Mo vacancies", "PBEsol": "by C vacancies", "RPBE": "by Mo vacancies", "optB86b-vdW": "by Mo vacancies"}}}, "notes_on_the_results": {"doubts": ["The route by C vacancies has doubts, which its own record lists."]}, "run_times": ["r²SCAN relaxation of the perfect supercell, in our DFT code (128 atoms): 54 s on 16 vCPUs (AMD EPYC).", "r²SCAN single points at the full cutoff, on the fine mesh with a search for lower electronic states, and on the coarse mesh, in our DFT code (128 atoms): 450 s on 16 vCPUs (AMD EPYC).", "single points in PBEsol, RPBE, optB86b-vdW, in our DFT code (128 atoms): 96 s on 8 vCPUs (AMD EPYC).", "relaxations of a reference crystal or molecule in each functional, in our DFT code, 8 runs (1 to 8 atoms): 5 to 22 s each on 8 vCPUs (AMD EPYC, Intel Xeon 6975P-C, Intel Xeon Platinum 8488C).", "a search for single sites' forms with the learned potential PET-OMat-S 1.0, which only proposes structures, 2 runs (128 atoms): 44 to 49 s each on 4 vCPUs (Intel Xeon).", "r²SCAN relaxations of one site, in our DFT code, 2 runs (128 atoms): 87 to 96 s each on 8 vCPUs (AMD EPYC 9755).", "r²SCAN single points at the full cutoff, on the fine mesh with a search for lower electronic states, and on the coarse mesh, in our DFT code, 7 runs (128 to 129 atoms): 28 to 68 s each on one H100.", "single points in PBEsol, RPBE, optB86b-vdW, in our DFT code, 3 runs (128 to 129 atoms): 10 to 39 s each on one H100.", "a search for forms and paths with the learned potential PET-OMat-S 1.0, which only proposes structures (129 atoms): 5,492 s on 8 vCPUs (AMD EPYC).", "a stretch of the search for the lowest path, which is many r²SCAN relaxations and elastic bands, in our DFT code (129 atoms): 1,004 s on one H100."]}